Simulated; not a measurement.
{"formula": "SrAgSi2", "space_group": "Cmcm", "property": "plasma frequency and Fermi velocity", "method": {"name": "r²SCAN", "program": "The DFT code and BoltzTraP2 26.3.1", "known_error": "In our tests on 28 metals, its plasma frequencies missed the measured ones by 13% in the median and were mostly too high, most of all in the magnets Fe and FeSn, at 1.7 and 2.6 times the measured."}, "notes": ["BoltzTraP2 interpolated the bands from 1452 irreducible k-points. The sums over the Fermi surface are at 300 K, without spin–orbit coupling. The plasma frequency is Drude's, unscreened. All electrons are taken to have one mean free path λ, which isn't calculated. Correlations that make electrons heavier are left out."], "structure": {"cell": {"a": 4.481, "b": 17.428, "c": 4.345}, "sites": [["Sr", "4c", 0, 0.103, 0.25], ["Ag", "4c", 0, 0.7487, 0.25], ["Si", "4c", 0, 0.3322, 0.25], ["Si", "4c", 0, 0.4669, 0.25]], "relaxed_in": "r²SCAN", "starting_structure": "a calculated one from the Alexandria database"}, "values": {"plasma_frequency_eV": 3.95, "rms_fermi_velocity_1e5_m_per_s": 7.26, "resistivity_times_mean_free_path_1e-16_ohm_m2": 24.0, "lowest_plasma_frequency_eV": 3.01, "highest_plasma_frequency_eV": 4.35, "resistivity_times_mean_free_path_along_best_axis_1e-16_ohm_m2": 19.5, "resistivity_times_mean_free_path_along_worst_axis_1e-16_ohm_m2": 38.3}, "ground_state": {"method": "r²SCAN", "program": "dft", "energy_above_hull_meV_per_atom": 45, "magnetic_order": "none"}, "notes_on_the_results": {"notes": ["The plasma frequency is 4.35 eV along a, 4.34 along c and 3.01 along b, with a root mean square of 3.95. On their own k-mesh, these sums have 0.24 states per eV and atom at the Fermi level.", "The resistivity times λ is 19.5 × 10⁻¹⁶ Ω m² along c, 21.0 along a and 38.3 along b, with a harmonic mean of 24.0."]}, "run_times": {"this_property": ["r²SCAN single point with band energies (8 atoms, 270 k-points, bands at 88 k-points): 20 s on 4 vCPUs (AMD EPYC).", "r²SCAN single point with band energies, 6 runs (8 atoms, 270 k-points): from 8 s (bands at 216 k-points) to 15 s (bands at 1,452 k-points) on 16 vCPUs, summing to 59 s.", "BoltzTraP2, band interpolation and Boltzmann transport, 4 runs (8 atoms, 4 bands): from 5 s (88 irreducible k-points) to 11 s (1,452 irreducible k-points) on 4 vCPUs (AMD EPYC), summing to 26 s.", "Together these used 19 vCPU-minutes."]}}